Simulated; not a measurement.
{"material": "HfW₂ on Si(111)", "family": "metallic compounds on silicon and germanium", "design": {"semiconductor": "Si", "face": "(111)", "contact": "HfW2"}, "name": "HfW₂ on Si(111)", "semiconductor": "Si", "semiconductor_face": "(111)", "contact": "HfW2", "contact_structure": "relaxed from COD 1538989", "contact_space_group": "Fd-3m", "spin": "none, so any magnetic order is left out", "terminating_element": null, "segregated_element": null, "method": "Periodic cells of alternating semiconductor and contact, each with two interfaces and its own orientation of the contact, which takes the strain. The learned potential PET-MAD chose each cell's endings and arrangement. Our DFT code then relaxed all but the semiconductor's middle in r²SCAN (PAW, 480 eV). A barrier joins r²SCAN's Fermi level to the bulk's HSE06 band edges through the electrostatic potential in that middle, with spin–orbit coupling in the valence edge. It and the interface energy are means of the cell's two interfaces. The interface energy is against the bulk semiconductor and the strained contact, whose strain energy is the learned potential's, at the chemical potentials given, which are in the middle of any range that is left free, and against the pure element for any added atoms. That with no reservoir has each cell at the potentials that favour it least, of those that the two crystals allow. A relaxation has settled once its forces are under 0.12 eV/Å and the next step promises under 0.03 eV, or once they are under 0.35 eV/Å and two steps have gained under 0.03 eV.", "check_against_measurements": {"summary": "This method failed its comparison with measurements on such contacts. Against published barriers of 12 compound contacts on Si and Ge, half of them sputtered nitrides and most with one reading, it was 0.30 eV off (root mean square). The difference between two contacts was 0.36 eV off, which is worse than the 0.26 eV of predicting none, and had the right sign in only 7 of 18 pairs that differ by 0.2 eV or more. Three of the nitrides, including the worst miss, had an amorphous layer at the interface, which the calculation lacks, but it fails without them too. SiGe and interface energies are unchecked. So these values are this method's, and aren't known to be a real contact's.", "properties": {}}, "notes": ["every interface is clean and at 0 K; the search lets the outer 3 to 4 Å of each crystal mix, which for a reactive metal can take up most or all of the contact, as that may be only 11 Å thick", "the search is short and can miss the lowest arrangement, and the barriers have no image lowering or band bending", "the k-mesh is shifted to leave out the zone's centre, so states at a band's very edge aren't sampled; a negative barrier means that the Fermi level lies in the band, and its size is rough", "VASP supplied the band edges' small steps from the k-mesh to the true extrema, and the spin–orbit shift"], "caution": "Some of these results are doubtful; see the notes after them.", "electron_barrier_eV": 0.38, "hole_barrier_eV": 0.74, "hse06_band_gap_eV": 1.12, "interface_energy_J_per_m2": 0.15, "interface_energy_with_no_reservoir_J_per_m2": 0.32, "values_are": "means over the cells", "cells_without_a_result": 0, "barrier_standard_error_eV": 0.1, "barrier_standard_error_is": "from the 0.14 eV by which such a contact's cells usually scatter", "chemical_potentials_against_the_elements_eV": {"Si": 0.0, "Hf": -0.25, "W": -0.12}, "cells": [{"contact_face": "(111)", "contact_strains_percent": [-5.1, -5.1], "area_angstrom2": 89.7, "formula": "Hf34Si107W52", "electron_barrier_eV": 0.38, "hole_barrier_eV": 0.74, "interface_energy_J_per_m2": 0.1, "rough_electron_barriers_at_the_semiconductors_upper_and_lower_faces_from_the_field_in_its_middle_eV": [0.5, 0.27], "depth_of_the_deepest_atom_whose_bonding_differs_from_the_bulks_angstrom": 4.0, "k_mesh": [4, 4, 1], "largest_force_eV_per_angstrom": 0.049, "relaxation_settled": true, "thickest_mixed_layer_angstrom": 3.1, "contact_atoms": 86, "contact_atoms_over_3.6_angstrom_from_the_semiconductors": 57, "structure_from_the_learned_potential": {"lattice_angstrom": [[-1.923, 9.993, 0.0], [-7.693, -6.662, 0.0], [3.451, -2.585, 39.087]], "species": ["W", "W", "W", "W", "W", "W", "W", "W", "W", "W", "W", "W", "Hf", "Hf", "Hf", "Hf", "Si", "W", "W", "W", "W", "Hf", "Hf", "Hf", "Si", "Si", "Si", "Si", "Si", "Si", "Si", "Si", "Si", "Hf", "Si", "Hf", "Si", "Si", "Si", "Si", "Si", "Si", "Si", "Si", "Si", "Si", "Si", "Si", "Si", "Si", "Si", "Si", "Si", "Si", "Si", "Si", "Si", "Si", "Si", "Si", "Si", "Si", "Si", "Si", "Si", "Si", "Si", "Si", "Si", "Si", "Si", "Si", "Si", "Si", "Si", "Si", "Si", "Si", "Si", "Si", "Si", "Si", "Si", "Si", "Si", "Si", "Si", "Si", "Si", "Si", "Si", "Si", "Si", "Si", "Si", "Si", "Si", "Si", "Si", "Si", "Si", "Si", "Si", "Si", "Si", "Si", "Si", "Si", "Si", "Si", "Si", "Si", "Si", "Si", "Si", "Si", "Si", "Si", "Si", "Si", "Si", "Hf", "Si", "Si", "Si", "Si", "Si", "Si", "Si", "Si", "Si", "Si", "Si", "Hf", "Hf", "Hf", "Hf", "W", "W", "W", "W", "Hf", "Hf", "Hf", "Hf", "W", "W", "W", "W", "W", "W", "W", "W", "W", "W", "W", "W", "Hf", "Hf", "Hf", "Hf", "W", "W", "W", "W", "Hf", "Hf", "Hf", "Hf", "W", "W", "W", "W", "W", "W", "W", "W", "W", "W", "W", "W", "Hf", "Hf", "Hf", "Hf", "W", "W", "W", "W", "Hf", "Hf", "Hf", "Hf"], "cartesian_positions_angstrom": [[-9.026, 3.203, -15.264], [-7.084, 4.892, -15.26], [-6.583, 2.356, -15.211], [-2.76, 5.711, -15.162], [-3.252, 8.213, -15.149], [-8.038, -1.783, -15.118], [-5.172, 6.55, -15.137], [-2.287, 3.209, -15.108], [-1.812, 0.718, -15.093], [-5.641, -2.609, -15.078], [-6.109, -0.115, -15.038], [-4.207, 1.548, -15.033], [-7.55, -4.317, -13.487], [-8.501, 0.724, -13.478], [-4.75, 4.051, -13.459], [-3.737, -0.946, -13.39], [-7.584, 3.499, -13.174], [-1.743, 4.598, -12.848], [-0.632, -0.358, -12.811], [-4.798, -3.841, -12.77], [-5.789, 1.439, -12.593], [-3.79, 6.824, -12.531], [-2.763, 1.853, -12.288], [-6.588, -1.544, -12.275], [-2.286, -0.686, -11.024], [-1.871, 8.066, -10.98], [-3.228, 4.383, -10.947], [-5.492, 5.176, -10.887], [-4.597, 0.067, -10.869], [-0.9, 3.509, -10.725], [-7.388, 0.599, -10.697], [-0.586, 1.048, -10.69], [-6.26, -3.801, -10.646], [-7.673, 3.422, -10.652], [-4.967, 2.779, -10.606], [-3.985, -2.379, -10.1], [-3.375, 6.531, -10.016], [-3.915, 0.074, -8.408], [-0.013, 0.049, -8.409], [-1.831, 3.424, -8.377], [-7.674, 0.056, -8.348], [-5.711, 3.231, -8.311], [-5.844, -3.378, -8.257], [-3.897, 6.712, -7.857], [-1.929, 1.172, -7.556], [-7.674, 4.396, -7.504], [-1.887, 7.854, -7.453], [-7.683, -2.15, -7.46], [-3.825, 4.402, -7.457], [-5.79, 1.079, -7.422], [-3.974, -2.126, -7.42], [-7.693, -2.221, -5.104], [-1.923, 7.773, -5.104], [-5.77, 1.11, -5.104], [-7.693, 4.442, -5.104], [-1.923, 1.11, -5.104], [-3.846, 4.442, -5.104], [-3.846, -2.221, -5.104], [-5.77, -1.11, -4.318], [-7.693, 2.221, -4.318], [-3.846, 2.221, -4.318], [-5.77, 5.552, -4.318], [-7.693, -4.442, -4.318], [-1.923, 5.552, -4.318], [-1.923, -1.11, -4.318], [-5.77, -1.11, -1.963], [-7.693, 2.221, -1.963], [-3.846, 2.221, -1.963], [-5.77, 5.552, -1.963], [-7.693, -4.442, -1.963], [-1.923, 5.552, -1.963], [-1.923, -1.11, -1.963], [-3.846, 0.0, -1.178], [-5.77, 3.331, -1.178], [-1.923, 3.331, -1.178], [-3.846, 6.662, -1.178], [-5.77, -3.331, -1.178], [-7.693, 0.0, -1.178], [-1.923, 9.993, -1.178], [-3.846, 0.0, 1.178], [-5.77, 3.331, 1.178], [-1.923, 3.331, 1.178], [-3.846, 6.662, 1.178], [-5.77, -3.331, 1.178], [-7.693, 0.0, 1.178], [-1.923, 9.993, 1.178], [-1.923, 1.11, 1.963], [-3.846, 4.442, 1.963], [-7.693, -2.221, 1.963], [-1.923, 7.773, 1.963], [-3.846, -2.221, 1.963], [-5.77, 1.11, 1.963], [-7.693, 4.442, 1.963], [-1.923, 1.11, 4.318], [-3.846, 4.442, 4.318], [-7.693, -2.221, 4.318], [-1.923, 7.773, 4.318], [-3.846, -2.221, 4.318], [-5.77, 1.11, 4.318], [-7.693, 4.442, 4.318], [-7.693, -4.442, 5.104], [-1.923, 5.552, 5.104], [-5.77, -1.11, 5.104], [-7.693, 2.221, 5.104], [-1.923, -1.11, 5.104], [-3.846, 2.221, 5.104], [-5.77, 5.552, 5.104], [-3.888, 2.245, 7.412], [-1.88, -1.067, 7.406], [-7.735, -4.486, 7.451], [-1.977, 5.639, 7.476], [-5.745, -1.141, 7.502], [-5.826, 5.502, 7.485], [-7.644, 2.19, 7.507], [-1.9, 3.417, 8.196], [-3.968, 6.749, 8.241], [-3.772, -0.022, 8.271], [-5.853, -3.394, 8.314], [-7.676, -0.051, 8.328], [-9.572, 3.296, 8.373], [-5.804, 3.338, 8.483], [-3.726, 2.374, 9.995], [-4.569, 7.195, 10.52], [-6.952, -3.434, 10.562], [-7.477, -1.025, 10.576], [-8.44, 3.912, 10.612], [-6.454, 5.71, 10.645], [-1.613, 3.947, 10.614], [-2.552, 8.973, 10.62], [-8.016, 1.479, 10.683], [-3.232, -0.096, 10.654], [-4.155, 4.853, 10.719], [-5.524, 0.664, 10.777], [-6.086, 3.151, 11.887], [-1.211, 1.466, 12.011], [-5.073, -1.858, 12.035], [-2.172, 6.444, 12.037], [-2.183, -1.35, 12.518], [-6.033, -4.613, 12.583], [-3.124, 3.642, 12.583], [-7.045, 0.338, 12.653], [-4.108, 0.926, 13.177], [-8.93, 2.587, 13.197], [-5.064, 5.888, 13.209], [-7.948, -2.437, 13.244], [-3.626, -1.591, 14.836], [-1.708, 0.068, 14.834], [-3.153, 7.562, 14.846], [-4.6, 3.4, 14.849], [-6.994, 4.234, 14.859], [-2.672, 5.061, 14.858], [-5.545, -3.257, 14.865], [-7.477, -4.931, 14.862], [-2.187, 2.558, 14.856], [-6.518, 1.747, 14.872], [-6.027, -0.761, 14.882], [-8.45, 0.071, 14.892], [-5.072, 5.901, 16.568], [-8.928, 2.571, 16.572], [-4.109, 0.902, 16.564], [-7.959, -2.433, 16.577], [-1.228, 1.457, 17.129], [-5.071, -1.873, 17.134], [-2.191, 6.454, 17.138], [-6.037, 3.124, 17.129], [-3.152, 3.683, 17.695], [-7.002, 0.35, 17.704], [-2.188, -1.319, 17.69], [-6.036, -4.649, 17.699], [-0.746, 2.844, 19.402], [-4.593, -0.491, 19.386], [-1.713, 7.844, 19.416], [-5.558, 4.514, 19.405], [-0.266, 0.346, 19.41], [-4.112, -2.987, 19.41], [-1.232, 5.346, 19.409], [-5.079, 2.018, 19.382], [-2.667, 1.18, 19.385], [-6.517, -2.153, 19.403], [-3.635, 6.18, 19.417], [-7.483, 2.849, 19.406], [-3.153, 3.696, 21.113], [-7.017, 0.35, 21.108], [-2.179, -1.329, 21.131], [-6.036, -4.653, 21.122], [-8.927, 2.569, 21.697], [-5.075, 5.899, 21.703], [-7.962, -2.428, 21.662], [-4.112, 0.901, 21.608], [-1.222, 1.45, 22.238], [-5.066, -1.885, 22.232], [-2.205, 6.47, 22.278], [-6.05, 3.136, 22.236]]}, "structure_relaxed_in_r2scan": {"lattice_angstrom": [[-1.923, 9.993, 0.0], [-7.693, -6.662, 0.0], [3.457, -2.589, 39.164]], "species": ["W", "W", "W", "W", "W", "W", "W", "W", "W", "W", "W", "W", "Hf", "Hf", "Hf", "Hf", "Si", "W", "W", "W", "W", "Hf", "Hf", "Hf", "Si", "Si", "Si", "Si", "Si", "Si", "Si", "Si", "Si", "Hf", "Si", "Hf", "Si", "Si", "Si", "Si", "Si", "Si", "Si", "Si", "Si", "Si", "Si", "Si", "Si", "Si", "Si", "Si", "Si", "Si", "Si", "Si", "Si", "Si", "Si", "Si", "Si", "Si", "Si", "Si", "Si", "Si", "Si", "Si", "Si", "Si", "Si", "Si", "Si", "Si", "Si", "Si", "Si", "Si", "Si", "Si", "Si", "Si", "Si", "Si", "Si", "Si", "Si", "Si", "Si", "Si", "Si", "Si", "Si", "Si", "Si", "Si", "Si", "Si", "Si", "Si", "Si", "Si", "Si", "Si", "Si", "Si", "Si", "Si", "Si", "Si", "Si", "Si", "Si", "Si", "Si", "Si", "Si", "Si", "Si", "Si", "Si", "Hf", "Si", "Si", "Si", "Si", "Si", "Si", "Si", "Si", "Si", "Si", "Si", "Hf", "Hf", "Hf", "Hf", "W", "W", "W", "W", "Hf", "Hf", "Hf", "Hf", "W", "W", "W", "W", "W", "W", "W", "W", "W", "W", "W", "W", "Hf", "Hf", "Hf", "Hf", "W", "W", "W", "W", "Hf", "Hf", "Hf", "Hf", "W", "W", "W", "W", "W", "W", "W", "W", "W", "W", "W", "W", "Hf", "Hf", "Hf", "Hf", "W", "W", "W", "W", "Hf", "Hf", "Hf", "Hf"], "cartesian_positions_angstrom": [[-9.042, 3.203, -15.257], [-7.091, 4.897, -15.245], [-6.588, 2.352, -15.21], [-2.768, 5.714, -15.163], [-3.256, 8.219, -15.141], [-8.05, -1.781, -15.116], [-5.182, 6.554, -15.14], [-2.294, 3.214, -15.111], [-1.821, 0.712, -15.101], [-5.651, -2.61, -15.096], [-6.12, -0.117, -15.048], [-4.209, 1.54, -15.048], [-7.556, -4.318, -13.489], [-8.5, 0.746, -13.5], [-4.772, 4.04, -13.449], [-3.749, -0.951, -13.383], [-7.598, 3.497, -13.171], [-1.758, 4.588, -12.826], [-0.631, -0.37, -12.791], [-4.815, -3.832, -12.77], [-5.78, 1.412, -12.597], [-3.8, 6.828, -12.565], [-2.755, 1.832, -12.315], [-6.601, -1.533, -12.299], [-2.283, -0.714, -10.999], [-1.862, 8.06, -10.973], [-3.224, 4.39, -10.889], [-5.493, 5.178, -10.897], [-4.608, 0.043, -10.833], [-0.891, 3.515, -10.73], [-7.367, 0.642, -10.675], [-0.566, 1.09, -10.688], [-6.276, -3.794, -10.667], [-7.652, 3.436, -10.628], [-4.954, 2.783, -10.61], [-3.967, -2.392, -10.079], [-3.362, 6.559, -10.014], [-3.912, 0.096, -8.438], [-0.015, 0.027, -8.424], [-1.869, 3.428, -8.402], [-7.664, 0.055, -8.349], [-5.719, 3.233, -8.312], [-5.856, -3.4, -8.27], [-3.934, 6.715, -7.862], [-1.928, 1.175, -7.559], [-7.685, 4.391, -7.498], [-1.899, 7.836, -7.459], [-7.7, -2.165, -7.472], [-3.838, 4.411, -7.451], [-5.782, 1.079, -7.415], [-4.003, -2.093, -7.413], [-7.693, -2.221, -5.104], [-1.923, 7.773, -5.104], [-5.77, 1.11, -5.104], [-7.693, 4.442, -5.104], [-1.923, 1.11, -5.104], [-3.846, 4.442, -5.104], [-3.846, -2.221, -5.104], [-5.77, -1.11, -4.318], [-7.693, 2.221, -4.318], [-3.846, 2.221, -4.318], [-5.77, 5.552, -4.318], [-7.693, -4.442, -4.318], [-1.923, 5.552, -4.318], [-1.923, -1.11, -4.318], [-5.77, -1.11, -1.963], [-7.693, 2.221, -1.963], [-3.846, 2.221, -1.963], [-5.77, 5.552, -1.963], [-7.693, -4.442, -1.963], [-1.923, 5.552, -1.963], [-1.923, -1.11, -1.963], [-3.846, 0.0, -1.178], [-5.77, 3.331, -1.178], [-1.923, 3.331, -1.178], [-3.846, 6.662, -1.178], [-5.77, -3.331, -1.178], [-7.693, 0.0, -1.178], [-1.923, 9.993, -1.178], [-3.846, 0.0, 1.178], [-5.77, 3.331, 1.178], [-1.923, 3.331, 1.178], [-3.846, 6.662, 1.178], [-5.77, -3.331, 1.178], [-7.693, 0.0, 1.178], [-1.923, 9.993, 1.178], [-1.923, 1.11, 1.963], [-3.846, 4.442, 1.963], [-7.693, -2.221, 1.963], [-1.923, 7.773, 1.963], [-3.846, -2.221, 1.963], [-5.77, 1.11, 1.963], [-7.693, 4.442, 1.963], [-1.923, 1.11, 4.318], [-3.846, 4.442, 4.318], [-7.693, -2.221, 4.318], [-1.923, 7.773, 4.318], [-3.846, -2.221, 4.318], [-5.77, 1.11, 4.318], [-7.693, 4.442, 4.318], [-7.693, -4.442, 5.104], [-1.923, 5.552, 5.104], [-5.77, -1.11, 5.104], [-7.693, 2.221, 5.104], [-1.923, -1.11, 5.104], [-3.846, 2.221, 5.104], [-5.77, 5.552, 5.104], [-3.89, 2.242, 7.406], [-1.876, -1.055, 7.403], [-7.726, -4.464, 7.458], [-1.958, 5.66, 7.479], [-5.75, -1.149, 7.506], [-5.814, 5.506, 7.468], [-7.631, 2.221, 7.493], [-1.912, 3.435, 8.204], [-3.958, 6.76, 8.242], [-3.78, -0.033, 8.276], [-5.817, -3.41, 8.348], [-7.661, -0.002, 8.346], [-9.57, 3.316, 8.377], [-5.79, 3.356, 8.496], [-3.724, 2.367, 9.989], [-4.598, 7.192, 10.503], [-6.962, -3.409, 10.586], [-7.49, -1.067, 10.563], [-8.421, 3.864, 10.587], [-6.465, 5.75, 10.612], [-1.595, 3.929, 10.609], [-2.544, 8.89, 10.593], [-8.033, 1.452, 10.64], [-3.217, -0.098, 10.634], [-4.17, 4.858, 10.688], [-5.516, 0.649, 10.738], [-6.086, 3.145, 11.919], [-1.22, 1.47, 12.068], [-5.093, -1.864, 12.112], [-2.163, 6.404, 12.122], [-2.176, -1.351, 12.515], [-6.038, -4.642, 12.57], [-3.145, 3.635, 12.576], [-7.046, 0.348, 12.629], [-4.116, 0.921, 13.168], [-8.934, 2.577, 13.178], [-5.076, 5.883, 13.218], [-7.954, -2.444, 13.278], [-3.633, -1.597, 14.865], [-1.717, 0.061, 14.85], [-3.164, 7.558, 14.871], [-4.605, 3.396, 14.869], [-7.004, 4.23, 14.881], [-2.678, 5.063, 14.887], [-5.553, -3.267, 14.894], [-7.485, -4.934, 14.883], [-2.203, 2.559, 14.882], [-6.528, 1.737, 14.881], [-6.03, -0.76, 14.904], [-8.445, 0.07, 14.91], [-5.08, 5.897, 16.592], [-8.931, 2.57, 16.587], [-4.117, 0.903, 16.58], [-7.965, -2.431, 16.611], [-1.237, 1.447, 17.172], [-5.077, -1.878, 17.184], [-2.2, 6.453, 17.183], [-6.045, 3.118, 17.172], [-3.159, 3.676, 17.732], [-7.01, 0.344, 17.733], [-2.194, -1.328, 17.718], [-6.043, -4.658, 17.74], [-0.754, 2.84, 19.451], [-4.598, -0.49, 19.431], [-1.716, 7.841, 19.462], [-5.561, 4.511, 19.458], [-0.275, 0.342, 19.46], [-4.115, -2.984, 19.464], [-1.235, 5.343, 19.459], [-5.082, 2.014, 19.431], [-2.674, 1.175, 19.432], [-6.522, -2.155, 19.459], [-3.64, 6.177, 19.463], [-7.489, 2.846, 19.458], [-3.156, 3.69, 21.169], [-7.016, 0.352, 21.164], [-2.184, -1.327, 21.187], [-6.041, -4.65, 21.18], [-8.93, 2.571, 21.75], [-5.078, 5.899, 21.753], [-7.964, -2.427, 21.718], [-4.118, 0.902, 21.671], [-1.23, 1.446, 22.323], [-5.07, -1.887, 22.306], [-2.204, 6.458, 22.347], [-6.05, 3.126, 22.313]]}}, {"contact_face": "(111)", "contact_strains_percent": [-5.1, -5.1], "area_angstrom2": 89.7, "formula": "Hf34Si108W52", "electron_barrier_eV": 0.38, "hole_barrier_eV": 0.73, "interface_energy_J_per_m2": 0.19, "rough_electron_barriers_at_the_semiconductors_upper_and_lower_faces_from_the_field_in_its_middle_eV": [0.45, 0.31], "k_mesh": [4, 4, 1], "largest_force_eV_per_angstrom": 0.065, "relaxation_settled": true, "thickest_mixed_layer_angstrom": 3.4, "contact_atoms": 86, "contact_atoms_over_3.6_angstrom_from_the_semiconductors": 57, "structure_from_the_learned_potential": {"lattice_angstrom": [[-1.923, 9.993, 0.0], [-7.693, -6.662, 0.0], [-4.083, -0.803, 39.095]], "species": ["W", "W", "W", "W", "W", "W", "W", "W", "W", "W", "W", "W", "Hf", "Hf", "Hf", "Hf", "Si", "W", "W", "W", "W", "Hf", "Hf", "Hf", "Si", "Si", "Si", "Si", "Si", "Si", "Si", "Si", "Si", "Si", "Hf", "Si", "Hf", "Si", "Si", "Si", "Si", "Si", "Si", "Si", "Si", "Si", "Si", "Si", "Si", "Si", "Si", "Si", "Si", "Si", "Si", "Si", "Si", "Si", "Si", "Si", "Si", "Si", "Si", "Si", "Si", "Si", "Si", "Si", "Si", "Si", "Si", "Si", "Si", "Si", "Si", "Si", "Si", "Si", "Si", "Si", "Si", "Si", "Si", "Si", "Si", "Si", "Si", "Si", "Si", "Si", "Si", "Si", "Si", "Si", "Si", "Si", "Si", "Si", "Si", "Si", "Si", "Si", "Si", "Si", "Si", "Si", "Si", "Si", "Si", "Si", "Si", "Si", "Si", "Si", "Si", "Si", "Si", "Si", "Si", "Si", "Si", "Si", "Hf", "Si", "Si", "Si", "Si", "Si", "Si", "Si", "Si", "Si", "Si", "Si", "Hf", "Hf", "Hf", "Hf", "W", "W", "W", "W", "Hf", "Hf", "Hf", "Hf", "W", "W", "W", "W", "W", "W", "W", "W", "W", "W", "W", "W", "Hf", "Hf", "Hf", "Hf", "W", "W", "W", "W", "Hf", "Hf", "Hf", "Hf", "W", "W", "W", "W", "W", "W", "W", "W", "W", "W", "W", "W", "Hf", "Hf", "Hf", "Hf", "W", "W", "W", "W", "Hf", "Hf", "Hf", "Hf"], "cartesian_positions_angstrom": [[-7.8, -0.756, -15.311], [-5.362, -1.592, -15.31], [-7.311, -3.29, -15.282], [-4.424, 5.075, -15.192], [-6.356, 3.401, -15.175], [-3.933, 2.569, -15.172], [-2.972, -2.418, -15.172], [-2.497, 6.737, -15.164], [-8.272, 1.736, -15.137], [-3.449, 0.08, -15.139], [-6.828, -5.762, -15.104], [-1.526, 1.738, -15.099], [-5.894, 0.859, -13.54], [-1.958, 4.248, -13.514], [-1.036, -0.753, -13.5], [-4.944, -4.045, -13.499], [-6.833, -1.867, -13.236], [-4.954, 3.629, -12.917], [-8.612, 0.161, -12.827], [-4.137, -1.268, -12.833], [-7.731, -4.493, -12.695], [-3.93, 6.463, -12.479], [-2.972, 1.508, -12.32], [-7.775, 3.107, -12.321], [-2.048, 8.14, -11.104], [-2.416, -0.86, -11.095], [-3.418, 4.1, -11.106], [-5.879, 4.759, -10.931], [-4.247, -2.893, -10.968], [-5.395, 2.3, -10.776], [-0.501, 0.513, -10.783], [-6.152, -4.538, -10.75], [-7.345, 0.77, -10.715], [-1.303, 3.204, -10.661], [-6.694, -1.913, -10.721], [-4.733, -0.003, -10.59], [-1.882, 5.796, -9.897], [-4.122, 7.2, -9.924], [-5.71, 3.331, -8.479], [-0.074, 0.09, -8.382], [-5.802, -3.365, -8.382], [-3.925, -0.051, -8.306], [-7.585, 0.085, -8.278], [-1.803, 3.246, -8.277], [-3.803, 6.629, -7.781], [-7.693, 4.407, -7.548], [-3.795, 4.309, -7.49], [-7.645, -2.21, -7.467], [-1.848, 7.866, -7.467], [-1.983, 1.058, -7.461], [-3.928, -2.241, -7.426], [-5.71, 1.182, -7.427], [-7.693, -2.221, -5.104], [-1.923, 7.773, -5.104], [-5.77, 1.11, -5.104], [-7.693, 4.442, -5.104], [-1.923, 1.11, -5.104], [-3.846, 4.442, -5.104], [-3.846, -2.221, -5.104], [-5.77, -1.11, -4.318], [-7.693, 2.221, -4.318], [-3.846, 2.221, -4.318], [-5.77, 5.552, -4.318], [-7.693, -4.442, -4.318], [-1.923, 5.552, -4.318], [-1.923, -1.11, -4.318], [-5.77, -1.11, -1.963], [-7.693, 2.221, -1.963], [-3.846, 2.221, -1.963], [-5.77, 5.552, -1.963], [-7.693, -4.442, -1.963], [-1.923, 5.552, -1.963], [-1.923, -1.11, -1.963], [-3.846, 0.0, -1.178], [-5.77, 3.331, -1.178], [-1.923, 3.331, -1.178], [-3.846, 6.662, -1.178], [-5.77, -3.331, -1.178], [-7.693, 0.0, -1.178], [-1.923, 9.993, -1.178], [-3.846, 0.0, 1.178], [-5.77, 3.331, 1.178], [-1.923, 3.331, 1.178], [-3.846, 6.662, 1.178], [-5.77, -3.331, 1.178], [-7.693, 0.0, 1.178], [-1.923, 9.993, 1.178], [-1.923, 1.11, 1.963], [-3.846, 4.442, 1.963], [-7.693, -2.221, 1.963], [-1.923, 7.773, 1.963], [-3.846, -2.221, 1.963], [-5.77, 1.11, 1.963], [-7.693, 4.442, 1.963], [-1.923, 1.11, 4.318], [-3.846, 4.442, 4.318], [-7.693, -2.221, 4.318], [-1.923, 7.773, 4.318], [-3.846, -2.221, 4.318], [-5.77, 1.11, 4.318], [-7.693, 4.442, 4.318], [-7.693, -4.442, 5.104], [-1.923, 5.552, 5.104], [-5.77, -1.11, 5.104], [-7.693, 2.221, 5.104], [-1.923, -1.11, 5.104], [-3.846, 2.221, 5.104], [-5.77, 5.552, 5.104], [-1.835, -1.152, 7.4], [-2.002, 5.612, 7.439], [-7.718, -4.47, 7.473], [-5.843, 5.551, 7.462], [-5.692, -1.154, 7.482], [-7.652, 2.17, 7.511], [-3.871, 2.313, 7.503], [-3.688, 0.027, 8.152], [-7.68, -0.137, 8.211], [-1.902, 3.432, 8.241], [-3.977, 6.671, 8.352], [-9.568, 3.286, 8.352], [-5.833, -3.352, 8.381], [-5.82, 3.414, 8.461], [-5.603, 1.083, 9.744], [-1.837, 4.169, 10.507], [-4.575, 7.631, 10.541], [-2.716, 9.262, 10.564], [-4.059, 5.055, 10.569], [-3.185, 0.036, 10.578], [-4.74, -4.036, 10.615], [-7.01, -3.298, 10.603], [-6.584, -5.655, 10.612], [-7.487, -0.596, 10.6], [-3.659, 2.642, 10.723], [-7.97, 1.733, 10.762], [-6.099, 3.487, 11.795], [-5.135, -1.551, 11.976], [-2.236, 6.768, 11.98], [-1.297, 1.747, 12.004], [-8.047, -2.119, 12.493], [-5.101, 6.217, 12.521], [-4.226, 1.161, 12.55], [-9.002, 2.929, 12.608], [-7.037, 0.672, 13.145], [-6.091, -4.317, 13.154], [-3.226, 3.973, 13.162], [-2.255, -1.018, 13.195], [-1.286, 5.656, 14.795], [-6.58, -1.84, 14.797], [-5.143, 2.33, 14.805], [-5.617, 4.822, 14.804], [-0.815, 3.159, 14.806], [-3.688, 6.484, 14.809], [-2.737, 1.49, 14.818], [-4.661, -0.181, 14.817], [-4.179, -2.676, 14.813], [-7.531, 3.167, 14.83], [-1.764, 8.149, 14.838], [-0.334, 0.668, 14.849], [-7.057, 0.656, 16.528], [-3.213, 3.989, 16.516], [-6.097, -4.33, 16.527], [-2.255, -1.011, 16.533], [-1.291, 1.767, 17.092], [-5.138, -1.562, 17.091], [-2.25, 6.764, 17.086], [-6.1, 3.434, 17.085], [-8.018, -2.116, 17.644], [-4.178, 1.208, 17.654], [-8.983, 2.878, 17.665], [-5.139, 6.212, 17.648], [-7.539, -4.617, 19.36], [-3.694, -1.284, 19.371], [-8.5, 0.382, 19.362], [-4.661, 3.709, 19.337], [-1.771, 0.377, 19.37], [-5.616, -2.948, 19.364], [-2.73, 5.382, 19.335], [-6.581, 2.043, 19.368], [-2.25, 2.874, 19.34], [-6.098, -0.452, 19.372], [-3.213, 7.877, 19.365], [-7.062, 4.543, 19.361], [-8.004, -2.112, 21.068], [-4.18, 1.197, 21.083], [-8.984, 2.877, 21.081], [-5.146, 6.222, 21.067], [-2.253, -1.009, 21.651], [-6.098, -4.338, 21.628], [-3.214, 3.986, 21.559], [-7.057, 0.655, 21.653], [-1.29, 1.756, 22.195], [-5.132, -1.555, 22.232], [-2.248, 6.776, 22.192], [-6.108, 3.422, 22.193]]}, "structure_relaxed_in_r2scan": {"lattice_angstrom": [[-1.923, 9.993, 0.0], [-7.693, -6.662, 0.0], [-4.057, -0.809, 39.183]], "species": ["W", "W", "W", "W", "W", "W", "W", "W", "W", "W", "W", "W", "Hf", "Hf", "Hf", "Hf", "Si", "W", "W", "W", "W", "Hf", "Hf", "Hf", "Si", "Si", "Si", "Si", "Si", "Si", "Si", "Si", "Si", "Si", "Hf", "Si", "Hf", "Si", "Si", "Si", "Si", "Si", "Si", "Si", "Si", "Si", "Si", "Si", "Si", "Si", "Si", "Si", "Si", "Si", "Si", "Si", "Si", "Si", "Si", "Si", "Si", "Si", "Si", "Si", "Si", "Si", "Si", "Si", "Si", "Si", "Si", "Si", "Si", "Si", "Si", "Si", "Si", "Si", "Si", "Si", "Si", "Si", "Si", "Si", "Si", "Si", "Si", "Si", "Si", "Si", "Si", "Si", "Si", "Si", "Si", "Si", "Si", "Si", "Si", "Si", "Si", "Si", "Si", "Si", "Si", "Si", "Si", "Si", "Si", "Si", "Si", "Si", "Si", "Si", "Si", "Si", "Si", "Si", "Si", "Si", "Si", "Si", "Hf", "Si", "Si", "Si", "Si", "Si", "Si", "Si", "Si", "Si", "Si", "Si", "Hf", "Hf", "Hf", "Hf", "W", "W", "W", "W", "Hf", "Hf", "Hf", "Hf", "W", "W", "W", "W", "W", "W", "W", "W", "W", "W", "W", "W", "Hf", "Hf", "Hf", "Hf", "W", "W", "W", "W", "Hf", "Hf", "Hf", "Hf", "W", "W", "W", "W", "W", "W", "W", "W", "W", "W", "W", "W", "Hf", "Hf", "Hf", "Hf", "W", "W", "W", "W", "Hf", "Hf", "Hf", "Hf"], "cartesian_positions_angstrom": [[-7.84, -0.742, -15.315], [-5.393, -1.585, -15.305], [-7.344, -3.29, -15.273], [-4.46, 5.076, -15.192], [-6.381, 3.405, -15.183], [-3.972, 2.582, -15.176], [-3.006, -2.412, -15.194], [-2.53, 6.743, -15.195], [-8.306, 1.745, -15.16], [-3.484, 0.086, -15.163], [-6.862, -5.76, -15.136], [-1.566, 1.746, -15.121], [-5.922, 0.849, -13.575], [-1.991, 4.249, -13.523], [-1.072, -0.736, -13.521], [-4.986, -4.036, -13.502], [-6.887, -1.845, -13.233], [-4.984, 3.644, -12.875], [-8.658, 0.192, -12.825], [-4.146, -1.266, -12.827], [-7.782, -4.527, -12.705], [-3.935, 6.504, -12.555], [-3.027, 1.521, -12.351], [-7.805, 3.079, -12.377], [-2.085, 8.135, -11.058], [-2.449, -0.852, -11.062], [-3.445, 4.198, -11.087], [-5.913, 4.69, -10.802], [-4.261, -2.924, -10.953], [-5.464, 2.247, -10.776], [-0.534, 0.498, -10.764], [-6.191, -4.585, -10.761], [-7.325, 0.712, -10.75], [-1.334, 3.242, -10.68], [-6.677, -1.969, -10.735], [-4.787, -0.03, -10.589], [-1.884, 5.813, -9.848], [-4.118, 7.162, -9.955], [-5.725, 3.376, -8.512], [-0.033, 0.108, -8.382], [-5.778, -3.321, -8.418], [-3.898, -0.044, -8.329], [-7.54, 0.048, -8.284], [-1.812, 3.231, -8.288], [-3.804, 6.633, -7.776], [-7.677, 4.46, -7.544], [-3.796, 4.313, -7.49], [-7.646, -2.236, -7.464], [-1.829, 7.865, -7.492], [-1.958, 1.047, -7.457], [-3.921, -2.218, -7.415], [-5.698, 1.203, -7.441], [-7.693, -2.221, -5.104], [-1.923, 7.773, -5.104], [-5.77, 1.11, -5.104], [-7.693, 4.442, -5.104], [-1.923, 1.11, -5.104], [-3.846, 4.442, -5.104], [-3.846, -2.221, -5.104], [-5.77, -1.11, -4.318], [-7.693, 2.221, -4.318], [-3.846, 2.221, -4.318], [-5.77, 5.552, -4.318], [-7.693, -4.442, -4.318], [-1.923, 5.552, -4.318], [-1.923, -1.11, -4.318], [-5.77, -1.11, -1.963], [-7.693, 2.221, -1.963], [-3.846, 2.221, -1.963], [-5.77, 5.552, -1.963], [-7.693, -4.442, -1.963], [-1.923, 5.552, -1.963], [-1.923, -1.11, -1.963], [-3.846, 0.0, -1.178], [-5.77, 3.331, -1.178], [-1.923, 3.331, -1.178], [-3.846, 6.662, -1.178], [-5.77, -3.331, -1.178], [-7.693, 0.0, -1.178], [-1.923, 9.993, -1.178], [-3.846, 0.0, 1.178], [-5.77, 3.331, 1.178], [-1.923, 3.331, 1.178], [-3.846, 6.662, 1.178], [-5.77, -3.331, 1.178], [-7.693, 0.0, 1.178], [-1.923, 9.993, 1.178], [-1.923, 1.11, 1.963], [-3.846, 4.442, 1.963], [-7.693, -2.221, 1.963], [-1.923, 7.773, 1.963], [-3.846, -2.221, 1.963], [-5.77, 1.11, 1.963], [-7.693, 4.442, 1.963], [-1.923, 1.11, 4.318], [-3.846, 4.442, 4.318], [-7.693, -2.221, 4.318], [-1.923, 7.773, 4.318], [-3.846, -2.221, 4.318], [-5.77, 1.11, 4.318], [-7.693, 4.442, 4.318], [-7.693, -4.442, 5.104], [-1.923, 5.552, 5.104], [-5.77, -1.11, 5.104], [-7.693, 2.221, 5.104], [-1.923, -1.11, 5.104], [-3.846, 2.221, 5.104], [-5.77, 5.552, 5.104], [-1.818, -1.17, 7.402], [-1.99, 5.582, 7.428], [-7.679, -4.464, 7.474], [-5.81, 5.55, 7.437], [-5.681, -1.153, 7.49], [-7.655, 2.186, 7.518], [-3.856, 2.326, 7.515], [-3.664, 0.033, 8.153], [-7.69, -0.131, 8.216], [-1.865, 3.409, 8.259], [-3.95, 6.634, 8.365], [-9.558, 3.302, 8.375], [-5.782, -3.354, 8.4], [-5.81, 3.427, 8.454], [-5.604, 1.088, 9.697], [-1.846, 4.188, 10.517], [-4.542, 7.654, 10.53], [-2.755, 9.265, 10.557], [-4.035, 5.088, 10.513], [-3.172, 0.034, 10.557], [-4.775, -4.069, 10.601], [-7.063, -3.335, 10.594], [-6.628, -5.641, 10.578], [-7.505, -0.581, 10.598], [-3.656, 2.649, 10.672], [-7.975, 1.72, 10.721], [-6.116, 3.48, 11.79], [-5.122, -1.53, 12.022], [-2.24, 6.791, 12.045], [-1.325, 1.729, 12.095], [-8.042, -2.127, 12.504], [-5.119, 6.213, 12.498], [-4.228, 1.176, 12.538], [-8.996, 2.942, 12.591], [-7.047, 0.674, 13.141], [-6.095, -4.311, 13.14], [-3.236, 3.985, 13.158], [-2.266, -1.015, 13.234], [-1.292, 5.66, 14.827], [-6.59, -1.838, 14.823], [-5.155, 2.333, 14.824], [-5.627, 4.829, 14.814], [-0.83, 3.166, 14.832], [-3.697, 6.487, 14.834], [-2.751, 1.496, 14.851], [-4.67, -0.17, 14.833], [-4.182, -2.674, 14.836], [-7.549, 3.171, 14.851], [-1.768, 8.155, 14.859], [-0.337, 0.67, 14.871], [-7.064, 0.66, 16.544], [-3.228, 3.994, 16.538], [-6.106, -4.33, 16.544], [-2.265, -1.007, 16.565], [-1.301, 1.776, 17.14], [-5.148, -1.553, 17.135], [-2.258, 6.77, 17.138], [-6.108, 3.439, 17.126], [-8.024, -2.108, 17.676], [-4.186, 1.219, 17.692], [-8.988, 2.887, 17.701], [-5.148, 6.222, 17.681], [-7.55, -4.612, 19.415], [-3.702, -1.278, 19.42], [-8.509, 0.386, 19.414], [-4.668, 3.714, 19.389], [-1.778, 0.383, 19.419], [-5.626, -2.945, 19.409], [-2.738, 5.382, 19.384], [-6.589, 2.05, 19.415], [-2.262, 2.88, 19.393], [-6.106, -0.444, 19.415], [-3.222, 7.88, 19.422], [-7.069, 4.548, 19.413], [-8.021, -2.116, 21.118], [-4.188, 1.205, 21.141], [-8.991, 2.877, 21.144], [-5.153, 6.218, 21.122], [-2.26, -1.006, 21.705], [-6.108, -4.338, 21.685], [-3.223, 3.986, 21.628], [-7.065, 0.658, 21.704], [-1.299, 1.767, 22.279], [-5.141, -1.548, 22.294], [-2.256, 6.773, 22.265], [-6.108, 3.429, 22.277]]}}], "notes_on_the_results": {"notes": ["in all of its cells the two crystals have mixed, so the interface isn't abrupt: the barrier there is that of the mixed layer found, and not of the contact's own crystal and face, and the interface energy includes the heat of that reaction, as far as this thin cell and short search let it go", "the search could add or remove atoms at the chemical potentials given, as if from a reservoir, and the interface energy includes what that gained; had the two crystals been their only source, with pure elements left over, the same cells would give 0.32 J/m², or less if those elements reacted in turn"]}, "run_times": ["structure search with the learned potential PET-MAD, 2 runs (193 to 194 atoms): 1,396 to 1,402 s each on 16 vCPUs (AMD EPYC).", "r²SCAN relaxation in our DFT code, 2 runs (193 to 194 atoms): 412 to 598 s each on 16 vCPUs (Intel Xeon).", "r²SCAN single point in our DFT code (193 atoms): 775 s on 60 vCPUs (AMD EPYC).", "r²SCAN single point in our DFT code (194 atoms): 234 s on 60 vCPUs (AMD EPYC)."]}